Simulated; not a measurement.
{"formula": "Nb3WSe2S6", "space_group": "Imm2", "property": "relaxed structure and formation energy", "method": {"name": "r²SCAN+rVV10", "program": "dft", "known_error": "On layered crystals in our tests, it missed measured formation enthalpies by 0.08 eV per atom and volumes by 1.9% on average. Its competing phases and elements may have used any of our builds. Put on one zero, their energies agreed within 0.13 meV per atom in nine of ten, but about one magnetic run in fifty ended in another state."}, "notes": ["A learned potential took the relaxation's first steps, and DFT finished it. No distortion of lower symmetry was looked for, except any that an order of spins or orbitals brings, so the crystal may be unstable against one.", "The values with spin–orbit coupling rest on a further run, with no atom moved and the spins started along c. All the others leave it out.", "The hull is built from a list of measured and predicted phases of these elements, in the same method. Most of those were relaxed by a learned potential and then loosely by DFT, which in a few left the potential's cell as it was.", "In our tests the cohesive energies of 22 transition metals missed by 0.4 eV per atom on average, and a compound carries its elements' errors in proportion.", "The states at the Fermi level are averaged over about 0.1 eV.", "A label such as Nb1 counts that element's sites, in the structure's order.", "The formation energy is relative to bcc Nb, bcc W, trigonal Se and orthorhombic S₈.", "Our list of phases has no other structure of this formula, so none was compared.", "r²SCAN+rVV10 can give a metal moments that are too large, or that the real one lacks, and can choose the wrong order."], "caution": "Some of these results are doubtful; see the notes after them.", "values": {"formation_energy_eV_per_atom": -1.074, "energy_above_hull_meV_per_atom": 29, "cohesive_energy_eV_per_atom": 5.46, "band_gap_eV": 0.0, "states_at_fermi_level_per_eV_per_atom": 0.3, "unenhanced_sommerfeld_coefficient_mJ_per_K2_per_mol_of_atoms": 0.72, "density_g_per_cm3": 5.67, "volume_Å3_per_atom": 19.83, "magnetic_order": "ferromagnetic", "kind_of_order_is_decided_in_this_method": false, "net_moment_μB_per_formula_unit": 1.87, "formation_energy_with_spin_orbit_eV_per_atom": -1.069, "band_gap_with_spin_orbit_eV": 0.0, "states_at_fermi_level_with_spin_orbit_per_eV_per_atom": 0.3, "dimensions_of_bonding": 2, "is_polar": true, "nearest_neighbours_Å": {"W–S": 2.42, "Nb–S": 2.46, "Nb–Se": 2.59}, "neighbours": {"Nb1": "6 S (4 at 2.46 and 2 at 2.49 Å), 4 W (2 at 3.29 and 2 at 3.38 Å) and 2 Nb at 3.33 Å [NbS₆ trigonal prism]", "Nb2": "3 S at 2.46 Å, 3 Se at 2.59 Å and 6 Nb at 3.33 Å [NbS₃Se₃ trigonal prism]", "W": "6 S (2 at 2.42 and 4 at 2.44 Å), 4 Nb (2 at 3.29 and 2 at 3.38 Å) and 2 W at 3.33 Å [WS₆ trigonal prism]", "Se": "3 Nb at 2.59 Å", "S1": "2 W at 2.44 Å and 1 Nb at 2.49 Å", "S2": "3 Nb at 2.46 Å", "S3": "1 W at 2.42 Å and 2 Nb at 2.46 Å"}, "lowest_mixture_of_other_formulas": [{"formula": "Nb3S5", "space_group": "P1", "share_of_atoms": 0.421, "formation_energy_eV_per_atom": -1.335, "structure_is_from": "the Materials Project"}, {"formula": "WS2", "space_group": "P6_3/mmc", "share_of_atoms": 0.25, "formation_energy_eV_per_atom": -0.916, "structure_is_from": "the Materials Project"}, {"formula": "NbSe3", "space_group": "P2_1/m", "share_of_atoms": 0.222, "formation_energy_eV_per_atom": -0.801, "structure_is_from": "the Materials Project"}, {"formula": "Nb25S48", "space_group": "Cm", "share_of_atoms": 0.107, "formation_energy_eV_per_atom": -1.252, "structure_is_from": "the Materials Project"}], "energy_above_that_mixture_meV_per_atom": 29}, "structure": {"cell": {"a": 3.333, "b": 24.725, "c": 5.774}, "sites": [["Nb", "2a", 0, 0, 0], ["Nb", "4d", 0, 0.2498, -0.0036], ["W", "2b", 0, 0.5, 0.9914], ["Se", "4d", 0, 0.1798, 0.3302], ["S", "4d", 0, 0.0609, 0.656], ["S", "4d", 0, 0.3122, 0.3293], ["S", "4d", 0, 0.4378, 0.6675]], "relaxed_in": "r²SCAN+rVV10", "before_relaxation": {"source": "a calculated one, made by putting other elements into a structure from the Materials Project or the Crystallography Open Database and relaxing it with the learned potential PET-OMat", "space_group": "Imm2", "cell": {"a": 3.326, "b": 27.427, "c": 5.805}, "sites": [["Nb", "2a", 0, 0, 0], ["Nb", "4d", 0, 0.2505, 0.0037], ["W", "2b", 0, 0.5, 0.9947], ["Se", "4d", 0, 0.185, 0.3346], ["S", "4d", 0, 0.0557, 0.6577], ["S", "4d", 0, 0.3058, 0.338], ["S", "4d", 0, 0.4431, 0.6723]]}}, "notes_on_the_results": {"notes": ["Through its 6 S, Nb1 shares edges with 2 Nb and 4 W. Through its 3 Se and 3 S, Nb2 shares edges with 6 Nb. Through its 6 S, W shares edges with 4 Nb and 2 W.", "The strongest bonds, judged by their lengths, form layers, and the shortest contact between those is Se–S at 3.48 Å.", "The magnetic order is undecided, since the lowest states are too close to rank with confidence."]}, "run_times": {"relaxation_and_ground_state": ["The learned potential PET-MAD, first guess at the structure, which DFT may not use (12 atoms): 16 s on 4 vCPUs (AMD EPYC).", "r²SCAN+rVV10 single point (12 atoms, 48 k-points, spin-polarised): 23 s on 4 vCPUs (AMD EPYC).", "r²SCAN+rVV10 single point, 17 runs (light settings): from 7 s (12 atoms, 240 k-points) to 1.9 min (24 atoms, 96 k-points, spin-polarised) on 16 vCPUs (AMD EPYC), summing to 10 min.", "r²SCAN+rVV10 relaxation, 7 runs (spin-polarised): from 43 s (12 atoms, 405 k-points, 4 steps) to 7.8 min (48 atoms, 60 k-points, 7 steps) on 16 vCPUs, summing to 20 min.", "r²SCAN+rVV10 single point, 5 runs (spin-polarised, light settings): from 80 s (24 atoms, 144 k-points) to 5.8 min (24 atoms, 120 k-points) on 16 vCPUs, summing to 19 min.", "r²SCAN+rVV10 relaxation (48 atoms, 200 k-points, spin-polarised, 4 steps): 1.7 h on 16 vCPUs (AMD EPYC).", "r²SCAN+rVV10 single point with band energies (12 atoms, 800 k-points, bands at 176 k-points, spin-polarised): 71 s on 16 vCPUs (AMD EPYC).", "r²SCAN+rVV10 single point with density of states (12 atoms, 100 k-points, 800-point k-mesh for the density of states, spin-polarised): 27 s on 16 vCPUs (AMD EPYC).", "r²SCAN+rVV10+SOC single point with density of states (12 atoms, 100 k-points, 800-point k-mesh for the density of states): 5.2 min on 16 vCPUs (AMD EPYC).", "Together these used 42 vCPU-hours."]}}